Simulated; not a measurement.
{"formula": "PbP2O6", "space_group": "P2_1/c", "property": "effective masses", "method": {"name": "r²SCAN without spin–orbit coupling or phonons, as the bare bands' conductivity masses, averaged over each edge's carriers at 300 K", "program": "The DFT code and BoltzTraP2 26.3.1"}, "notes": ["A carrier's mass is the harmonic mean over directions.", "The distance to the next band is the least at one k-point, among the states within 0.1 eV of the edge.", "Spin–orbit coupling on its heavy atoms can change the masses markedly.", "Coordinates of k are in the reciprocal axes of the conventional cell.", "The remaining notes are on the crystal's structure and ground state.", "The gap in r²SCAN is typically 20 to 30% too narrow, by our tests.", "With spin–orbit coupling a gap in r²SCAN is usually too narrow, so it needn't be nearer the real one than the gap without."], "caution": "Some of these results are doubtful; see the notes after them.", "structure": {"cell": {"a": 7.318, "b": 8.03, "c": 17.418, "beta": 91.26}, "sites": [["Pb", "4e", 0.019, 0.1456, 0.3242], ["Pb", "4e", 0.4748, 0.6208, 0.1033], ["P", "4e", 0.1376, 0.197, 0.5409], ["P", "4e", 0.2356, 0.0169, 0.1417], ["P", "4e", 0.2506, 0.7157, 0.9106], ["P", "4e", 0.3708, 0.5151, 0.3079], ["O", "4e", 0.0729, 0.7493, 0.9592], ["O", "4e", 0.0766, 0.0564, 0.1903], ["O", "4e", 0.1709, 0.058, 0.5971], ["O", "4e", 0.1891, 0.1712, 0.4596], ["O", "4e", 0.2142, 0.6035, 0.8434], ["O", "4e", 0.2502, 0.6573, 0.612], ["O", "4e", 0.2398, 0.1369, 0.0686], ["O", "4e", 0.2916, 0.5988, 0.3833], ["O", "4e", 0.2969, 0.5945, 0.2364], ["O", "4e", 0.3486, 0.168, 0.8181], ["O", "4e", 0.4023, 0.6643, 0.9646], ["O", "4e", 0.4176, 0.0687, 0.1879]], "relaxed_in": "r²SCAN", "starting_structure": "a measured one from the Crystallography Open Database"}, "values": {"electron_mass_mₑ": 1.0, "electron_masses_by_direction_mₑ": {"along b": 0.82, "normal to the bc plane": 1.0, "along c": 1.5}, "electron_density_of_states_mass_mₑ": 1.6, "effective_density_of_conduction_states_at_300_K_per_cm3": 4.9e+19, "conduction_bottom_at": "near k = (0, 0.43, 0)", "distance_to_the_next_conduction_band_eV": 0.0, "hole_mass_mₑ": 9.9, "hole_masses_by_direction_mₑ": {"at 4° from a": 3.9, "along b": 41, "at 4° from the normal to the ab plane": 46}, "hole_density_of_states_mass_mₑ": 10, "effective_density_of_valence_states_at_300_K_per_cm3": 8.5e+20, "valence_top_at": "zone-boundary point k = (0, 0.5, 0.5)", "distance_to_the_next_valence_band_eV": 0.0}, "ground_state": {"method": "r²SCAN", "program": "dft", "energy_above_hull_meV_per_atom": 0, "magnetic_order": "none"}, "notes_on_the_results": {"notes": ["The valence band comes within 0.02 eV of its top at a point near k = (0, 0.43, 0) too.", "Two bands meet at the valence top, to within 5 meV.", "The remaining notes are on the crystal's structure and ground state.", "The ground state's band edges weren't searched for again with spin–orbit coupling, so its gap with that may be too wide."], "on_the_method": {"known_error": "We have no test on bands as narrow as its holes', whose masses depend strongly on the functional, and whose real carriers often hop as small polarons."}}, "run_times": {"this_property": ["r²SCAN single point with band energies, 7 runs (72 atoms, 12 k-points): from 19 s (bands at 21 k-points) to 7.0 min (bands at 320 k-points) on 16 vCPUs, summing to 23 min.", "BoltzTraP2, band interpolation and Boltzmann transport (72 atoms, 12 bands, 502 irreducible k-points): 12 s on 4 vCPUs (AMD EPYC).", "Together these used 6.3 vCPU-hours."]}}